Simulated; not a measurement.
{"formula": "KHgAlBr4", "space_group": "Imma", "property": "electric field gradients and quadrupole couplings", "method": {"name": "r²SCAN+rVV10", "program": "dft", "known_error": "These runs use's own PAW data, which differ from the ground state's."}, "notes": ["The gradients are for atoms at rest. Vzz is the tensor's principal value of largest size. A coupling is the size of eQVzz/h, for the isotope's tabulated quadrupole moment Q (Stone, IAEA, INDC(NDS)-0833, 2021). A site's number counts its element's sites in the structure's order.", "Spin–orbit coupling is left out, which can move the gradients at and beside Hg. In our tests it moved some heavy elements' by next to nothing, and Bi's in Bi₂Se₃ by over half.", "We haven't compared a gradient at Hg with measurement, so the known error doesn't cover it.", "The remaining notes are on the crystal's structure and ground state.", "The gap of a halide in r²SCAN+rVV10 is typically 25 to 35% too narrow, by our tests."], "caution": "Some of these results are doubtful; see the notes after them.", "values": {"sites": {"K": {"Vzz_1e21_V_per_m2": 1.35, "asymmetry": 0.85, "isotope": "39K", "quadrupole_coupling_size_MHz": 1.96, "highest_NQR_line_MHz": 1.09}, "Hg": {"Vzz_1e21_V_per_m2": -2.96, "asymmetry": 0.74, "Vzz_axis": "at 37° to its shortest bond (to Br)", "isotope": "201Hg", "quadrupole_coupling_size_MHz": 27.7, "highest_NQR_line_MHz": 15.0}, "Al": {"Vzz_1e21_V_per_m2": -1.06, "asymmetry": 0.43, "isotope": "27Al", "quadrupole_coupling_size_MHz": 3.77, "highest_NQR_line_MHz": 1.09}, "Br1": {"Vzz_1e21_V_per_m2": 30.2, "asymmetry": 0.18, "isotope": "79Br", "quadrupole_coupling_size_MHz": 225, "highest_NQR_line_MHz": 113}, "Br2": {"Vzz_1e21_V_per_m2": 26.8, "asymmetry": 0.2, "isotope": "79Br", "quadrupole_coupling_size_MHz": 200, "highest_NQR_line_MHz": 101}}}, "structure": {"cell": {"a": 7.751, "b": 10.256, "c": 12.672}, "sites": [["K", "4a", 0, 0, 0], ["Hg", "4c", 0.25, 0.25, 0.25], ["Al", "4e", 0, 0.25, 0.6385], ["Br", "8h", 0, 0.0587, 0.7318], ["Br", "8i", 0.2391, 0.25, 0.5267]], "relaxed_in": "r²SCAN+rVV10", "starting_structure": "a calculated one from the Alexandria database"}, "ground_state": {"method": "r²SCAN+rVV10", "program": "dft", "energy_above_hull_meV_per_atom": 112, "magnetic_order": "none"}, "notes_on_the_results": {"notes": ["Where the asymmetry is near 1, Vzz's sign and axis say little."]}, "run_times": {"this_property": ["r²SCAN+rVV10 single point with electric field gradients (14 atoms, 75 k-points): 60 s on 4 vCPUs (Intel Xeon)."]}}